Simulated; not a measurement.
{"formula": "Y5Ga2", "space_group": "C2/c", "property": "electric field gradients and quadrupole couplings", "method": {"name": "r²SCAN", "program": "dft", "known_error": "In our tests on 74 crystals, none a known magnet or with a U, 83 quadrupole couplings lay typically 10% from the measured ones, but small ones can be far off, and in four salts with nearly degenerate d orbitals Fe's Mössbauer splittings were mostly 1.6 to 3 times too large."}, "notes": ["The gradients are for atoms at rest. Vzz is the tensor's principal value of largest size. A coupling is the size of eQVzz/h, for the isotope's tabulated quadrupole moment Q (Stone, IAEA, INDC(NDS)-0833, 2021). A site's number counts its element's sites in the structure's order.", "The gradients are those of the magnetic state, whose order, uneven filling of the orbitals or slight distortion can give a site a gradient or an asymmetry that the structure's symmetry forbids. Where it makes a site's atoms differ, the largest is given. An NQR line leaves out the hyperfine field of that order, which would split it.", "The remaining notes are on the crystal's structure and ground state.", "r²SCAN can give a metal moments that are too large, or that the real one lacks, and can choose the wrong order."], "caution": "Some of these results are doubtful; see the notes after them.", "structure": {"cell": {"a": 16.196, "b": 6.315, "c": 7.867, "beta": 96.9}, "sites": [["Y", "4e", 0, 0.1067, 0.25], ["Y", "8f", 0.0926, 0.3773, 0.92], ["Y", "8f", 0.2218, 0.0687, 0.3255], ["Ga", "8f", 0.1058, 0.1926, 0.5792]], "relaxed_in": "r²SCAN", "starting_structure": "a calculated one from the Alexandria database"}, "values": {"sites": {"Y1": {"Vzz_1e21_V_per_m2": -5.35, "asymmetry": 0.35}, "Y2": {"Vzz_1e21_V_per_m2": -6.05, "asymmetry": 0.39}, "Y3": {"Vzz_1e21_V_per_m2": 5.68, "asymmetry": 0.75}, "Ga": {"Vzz_1e21_V_per_m2": 4.2, "asymmetry": 0.88, "Vzz_axis": "at 55° to its shortest bond (to Y)", "isotope": "69Ga", "quadrupole_coupling_size_MHz": 17.4, "highest_NQR_line_MHz": 9.73}}}, "ground_state": {"method": "r²SCAN", "program": "dft", "energy_above_hull_meV_per_atom": 24, "magnetic_order": "ferromagnetic"}, "notes_on_the_results": {"notes": ["By Löwdin's projections, Ga's p orbital along the axis of Vzz holds 0.93 electrons, and the two across it 0.98 each on average. These counts move charge from anions to cations, so they compare only between sites with like neighbours, and to about 0.03 electron. In our tests an imbalance of under 0.2 electron followed the gradient poorly.", "At Y1, Y2 and Y3, a coarser mesh of k-points may change the gradient by up to a quarter, or by 0.04 × 10²¹ V/m² where it is small.", "Where the asymmetry is near 1, Vzz's sign and axis say little."]}, "run_times": {"this_property": ["r²SCAN single point with electric field gradients, 2 runs (14 atoms, spin-polarised): 90 s (480 k-points) and 93 s (240 k-points) on 16 vCPUs (AMD EPYC).", "r²SCAN single point (14 atoms, 240 k-points, spin-polarised): 99 s on 16 vCPUs (AMD EPYC).", "Together these used 75 vCPU-minutes."]}}